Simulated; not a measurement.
{"formula": "Cu3SbS4", "space_group": "I-42m", "property": "surface energy and work function", "of": {"face": "(1 1 0)", "terminations": ["CuSbS2, with S at 1.81 Å beneath it as cut", "S, with 2 Cu at 0.09 Å beneath it as cut"]}, "method": {"name": "r²SCAN on a slab", "program": "dft", "known_error": "In our r²SCAN tests, work functions were 0.2 eV too low on average and up to 0.7 (37 faces of 16 crystals), and five elements' mean surface energies within 21% of measurement; compounds' are untested."}, "notes": ["The surface stress is rough: in our test on one face of a metal, it went from 0.8 to 1.9 N/m with the mesh and the thickness.", "The cut breaks 7.4 Cu–S (2.29 to 2.30 Å) and 2.5 Sb–S (2.44 Å) bonds per nm², for the two new faces together.", "The slab's two sides differ, so its energy and stress are their means, and any pair of numbers is in the order of the terminations.", "The slab is bare and stoichiometric. A learned potential (PET-OMat) chose its cut and starting positions, from which r²SCAN relaxed it, with its middle held. A reconstruction may have been missed, and no other thickness was tried.", "The values leave out spin–orbit coupling.", "The remaining notes are on the crystal's structure and ground state.", "r²SCAN puts Cu's and Ag's filled d levels too high, so such a compound's gap is typically 0.6 to 1.1 eV too narrow, and can close."], "caution": "Some of these results are doubtful; see the notes after them.", "structure": {"cell": {"a": 5.371, "c": 10.741}, "sites": [["Cu", "2a", 0, 0, 0], ["Cu", "4d", 0, 0.5, 0.25], ["Sb", "2b", 0, 0, 0.5], ["S", "8i", 0.238, 0.238, 0.1317]], "relaxed_in": "r²SCAN", "starting_structure": "a measured one from the Crystallography Open Database", "slab": {"atoms": 24, "thickness_A": 11.4, "surface_cell": {"a": 6.58, "b": 6.58, "gamma": 109.5}}}, "values": {"mean_surface_energy_J_per_m2": 0.34, "work_function_eV": [5.35, 5.56], "mean_tensile_surface_stress_averaged_over_directions_N_per_m": 0.6, "outer_atoms_move_out_from_slab_middle_A": [{"Cu": -0.5, "Sb": 0.2, "S": 0.01}, {"S": -0.01}]}, "ground_state": {"method": "r²SCAN", "program": "dft", "energy_above_hull_meV_per_atom": 15, "magnetic_order": "none"}, "notes_on_the_results": {"notes": ["The atoms of so soft a crystal can stay where the learned potential left them, with forces under the limit, so the outer atoms' moves are unsure.", "Another cut of this face gives 0.41 J/m², as the mean of its two sides."]}, "run_times": {"this_property": ["The learned potential PET-OMat, first guess at the structure, which DFT may not use (8 atoms): 12 s on 4 vCPUs (AMD EPYC).", "The learned potential PET-OMat, screening and relaxations of candidate slabs, 3 runs (at most 112 atoms): from 50 s (1 face) to 4.8 min (13 faces) on 16 vCPUs, summing to 6.7 min.", "r²SCAN relaxation in a fixed cell, 4 runs (cell with vacuum): from 85 s (24 atoms, 49 k-points, 5 steps) to 12 min (48 atoms, 21 k-points, 4 steps) on 16 vCPUs (AMD EPYC), summing to 25 min.", "r²SCAN single point, 6 runs: from 30 s (8 atoms, 1,540 k-points) to 3.8 min (48 atoms, 45 k-points, cell with vacuum) on 16 vCPUs (AMD EPYC), summing to 9.0 min.", "r²SCAN single point, 2 runs (8 atoms): 2.1 min (1,458 k-points) and 3.3 min (1,573 k-points) on 4 vCPUs (AMD EPYC).", "r²SCAN single point with band energies (24 atoms, 121 k-points, bands at 28 k-points, cell with vacuum): 3.1 min on 16 vCPUs (AMD EPYC).", "Together these used 12 vCPU-hours.", "These runs were for 4 cuts of its faces together."]}}